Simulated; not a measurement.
{"formula": "Sc5Zn4In", "space_group": "P4/mmm", "property": "orbital make-up of the electronic states", "method": {"name": "r²SCAN, with Löwdin's projections of the states", "program": "our DFT code", "known_error": "In our tests on 61 crystals, our DFT code and VASP agreed within 0.05 eV on a centre and 1 point on a share nine times in ten, but another choice of orbitals often changes a share by 10 to 60% of itself, and typically moves a centre by 0.1 eV, or by 0.3 for an early metal's d and 0.7 for a metal's p."}, "notes": ["Our DFT code projects the states on free atoms' orbitals, made orthogonal by Löwdin's method, and our own script averages over energy, so counts and shares are approximate.", "A shell's centre is the mean energy of the middle 80% of its filled states, over all its element's atoms, and its marks are the means around their 10% and 90% points. Its count includes its share of the bonds, so a formally empty shell has one too.", "In our tests against measurement (in arXiv:1505.05245 and arXiv:2007.11150), r²SCAN put the d states of Zn and Cd 1.6 to 3.2 eV too high.", "Energies are from the Fermi level, and states are counted down to −17 eV. A shell may have gaps between its marks, so its centre is a mean and needn't be a level. Weight in a distant band can pull a mark far out, and the centre too.", "Densities of states are of both spins, and are converged to about 5%, except beside narrow peaks and in dips. Those at the Fermi level are averaged over about 0.1 eV, so beside a steep edge they take in its tail.", "The rest of the states lies in shells that aren't named, such as most elements' outer s, or in no orbital, as between the atoms. Most metals' empty p shells aren't projected on, so their neighbours' counts and shares take in part of that weight.", "The d shell of Sc is wide enough to take in part of the neighbours' states, so its weight in the filled states and at the Fermi level can be too high.", "These states are calculated without spin–orbit coupling, which would split In 5p."], "caution": "The crystal's structure or ground state is in some doubt; see the notes after the results.", "values": {"filled_shells": {"Sc 3d": {"electrons_per_atom": 2.1, "centre_eV": -1.57, "lower_mark_eV": -4.7, "upper_mark_eV": -0.2}, "Zn 3d": {"electrons_per_atom": 9.9, "centre_eV": -7.27, "lower_mark_eV": -7.4, "upper_mark_eV": -7.1}, "In 5s": {"electrons_per_atom": 1.2, "centre_eV": -5.96, "lower_mark_eV": -8.1, "upper_mark_eV": -2.9}, "In 5p": {"electrons_per_atom": 2.6, "centre_eV": -2.53, "lower_mark_eV": -6.1, "upper_mark_eV": -0.8}}, "states_at_the_fermi_level_per_eV_per_atom": 0.63, "mean_states_per_eV_per_atom_in_ranges_from_the_fermi_level": {"−1.5 to 0 eV": 0.63, "−0.3 to 0 eV": 0.68, "0 to 0.3 eV": 0.73, "0 to 1.5 eV": 0.86}, "shares_at_the_fermi_level_percent": {"Sc 3d": 78, "In 5p": 3, "Zn 3d": 1, "the rest": 18}, "states_at_the_fermi_level_per_eV_per_atom_of_its_element": {"Sc 3d": 0.99, "Zn 3d": 0.018, "In 5s": 0.011, "In 5p": 0.18}}, "structure": {"cell": {"a": 3.335, "c": 17.28}, "sites": [["Sc", "1a", 0, 0, 0], ["Sc", "2g", 0, 0, 0.1926], ["Sc", "2g", 0, 0, 0.3841], ["Zn", "2h", 0.5, 0.5, 0.0978], ["Zn", "2h", 0.5, 0.5, 0.2862], ["In", "1d", 0.5, 0.5, 0.5]], "relaxed_in": "r²SCAN", "starting_structure": "a guess, made by putting other elements into a known structure and scaling its cell"}, "ground_state": {"method": "r²SCAN", "program": "our DFT code", "energy_above_hull_meV_per_atom": 0, "magnetic_order": "antiferromagnetic", "kind_of_order_is_decided_in_this_method": false}, "notes_on_the_results": {"notes": ["Within 1.5 eV of the Fermi level the density of states, per eV and atom and averaged over about 0.1 eV, is highest (1.33) at +1.35 eV. Within 1.5 eV of the Fermi level it is lowest (0.47) at +0.65 eV.", "The remaining notes are on the crystal's structure and ground state.", "The magnetic order is undecided, since the lowest states are too close to rank with confidence. DFT often gives a metal weak moments that the real one lacks, so this one's may not be real."]}, "run_times": {"this_property": ["Our DFT code, r²SCAN single point with density of states (20 atoms, 363 k-points, 1,200-point k-mesh for the density of states, spin-polarised): 1.9 min on 16 vCPUs (AMD EPYC)."]}}